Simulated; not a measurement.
{"formula": "RbFeF3", "space_group": "Cmmm", "property": "orbital make-up of the electronic states", "method": {"name": "r²SCAN+U (U = 2.5 eV on Fe), with Löwdin's projections of the states", "program": "our DFT code", "known_error": "In our tests on eleven compounds of Cr to Ni, VASP's U, which acts on other orbitals than our DFT code's, gave the d states 1 to 9 points more of the valence edge, in one made the lowest empty state another band's, and moved the d states' centre up by up to 0.4 eV and the anion's p down by up to 0.6 in the five where those were compared, while another choice of orbitals often changes a share by 10 to 60% of itself."}, "notes": ["Our DFT code projects the states on free atoms' orbitals, made orthogonal by Löwdin's method, and our own script averages over energy, so counts and shares are approximate.", "A shell's centre is the mean energy of the middle 80% of its filled states, over all its element's atoms, and its marks are the means around their 10% and 90% points. Its count includes its share of the bonds, so a formally empty shell has one too.", "What a shell has below the lowest energy that is counted, as in the 2s bands of N, O and F, is left out, so its count can be short.", "Energies are from the valence-band top, and states are counted down to −12 eV, or −17 for Rb 4p. A shell may have gaps between its marks, so its centre is a mean and needn't be a level. Weight in a distant band can pull a mark far out, and the centre too.", "The U lowers the filled states of the shell that it acts on and raises the empty ones, so these figures depend on its size.", "The shares of the highest filled and the lowest empty state are means over any states that are degenerate with them. Those within 0.3 eV can differ, since a flatter band nearby can outweigh that state.", "The rest of the states lies in shells that aren't named, such as most elements' outer s, or in no orbital, as between the atoms. Most metals' empty p shells aren't projected on, so their neighbours' counts and shares take in part of that weight.", "These states are calculated without spin–orbit coupling, which would split Rb 4p.", "The remaining notes are on the crystal's structure and ground state.", "In our tests on five chlorides and bromides, the gap in r²SCAN with a U was up to 1.5 eV too narrow. We have tested no fluoride, whose gap may be several eV too narrow.", "r²SCAN+U can choose the wrong magnetic order, or give one to a crystal that really has none.", "With a U, an order of the d orbitals can distort a crystal far more than it really does."], "caution": "The crystal's structure or ground state is in some doubt; see the notes after the results.", "values": {"filled_shells": {"Rb 4p": {"electrons_per_atom": 6.0, "centre_eV": -10.15, "lower_mark_eV": -10.3, "upper_mark_eV": -9.6}, "Fe 3d": {"electrons_per_atom": 6.1, "centre_eV": -3.36, "lower_mark_eV": -6.4, "upper_mark_eV": -0.4}, "F 2p": {"electrons_per_atom": 5.8, "centre_eV": -4.89, "lower_mark_eV": -6.6, "upper_mark_eV": -3.4}}, "shares_within_0.3_eV_of_the_valence_band_top_percent": {"Fe 3d": 92, "F 2p": 8}, "shares_within_0.3_eV_of_the_conduction_band_bottom_percent": {"Fe 3d": 95, "F 2p": 3, "the rest": 2}, "shares_of_the_highest_filled_state_percent": {"Fe 3d": 91, "F 2p": 9}, "shares_of_the_lowest_empty_state_percent": {"Fe 3d": 94, "F 2p": 3, "the rest": 3}}, "structure": {"cell": {"a": 5.769, "b": 5.952, "c": 4.228}, "sites": [["Rb", "2a", 0, 0, 0], ["Fe", "2c", 0.5, 0, 0.5], ["F", "2b", 0.5, 0, 0], ["F", "4f", 0.25, 0.25, 0.5]], "relaxed_in": "r²SCAN+U (U = 2.5 eV on Fe)", "starting_structure": "a calculated one from the Materials Project"}, "ground_state": {"method": "r²SCAN+U", "program": "our DFT code", "energy_above_hull_meV_per_atom": 6, "magnetic_order": "antiferromagnetic"}, "notes_on_the_results": {"notes": ["The highest energy at which Rb 4p holds most of the states is −9.89 eV, and the next band begins 2.40 eV above that.", "The remaining notes are on the crystal's structure and ground state.", "The crystal's relaxation began in space group Pm-3m with 5 atoms in the primitive cell, and didn't keep that symmetry.", "The crystal lies 6 meV per atom above another structure of this formula, one built by analogy in space group I4/mcm.", "The electrons with a U may settle in several states, and this is the lowest that a search found in this cell."]}, "run_times": {"this_property": ["Our DFT code, r²SCAN+U single point with density of states (10 atoms, 6×6×6 k-mesh, 14×14×14 k-mesh for the density of states, spin-polarised): 48 s on 16 vCPUs (AMD EPYC)."]}}